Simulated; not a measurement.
{"series": "Wet etching by HF, with 4 further water molecules: SiF₃ bound to another Si through O", "what_changes": "the group that leaves", "about": "These values are gathered from the members' own records, and the series may have further members that aren't given here. A pair of members is compared in the methods that have both. The methods disagree on it if two put it in opposite orders, each by more than any stated margin, and it's otherwise too close to tell if one is within that margin. Signs are counted likewise. A percentage is null where the mean size is within the margin. Agreement between methods doesn't show that they're right.", "quantities": [{"quantity": "the free-energy barrier at 25 °C, in kJ/mol, as the largest rise from the separate reactants, their complex or an intermediate", "methods_and_checks": ["Each cluster is a free molecule, whose name gives the bond that breaks after a dash, or as atoms 1 and 2 of its SMILES, and one step's rate isn't a film's etch rate. The functionals' values are def2-TZVPD single points by PySCF 2.15.1, in SMD water unless another continuum is named, on B3LYP-D4's structures, which a learned potential proposed, and with B3LYP-D4's vibrations. Any CCSD(T) is Psi4 1.11's DLPNO, with MP2's correction to the basis limit and ωB97M-V's solvation. The separate reactants are the cluster alone, and the etchant with its waters, each at 1 mol/L but for water, which is pure. Every method's barrier is along the path whose top is the lowest found by ωB97M-V, though it may start from a minimum beside that path, and every method's highest free energy is on that same path, which needn't be the lowest by the other methods. These calculations missed their check against measurements. ωB97M-V's barriers are 13 kJ/mol (17%) off on average for molecules in water, and order 49 of 53 clearly different pairs rightly, but its differences are about as far off as the measured ones are large. Against films' etch rates it's 27 kJ/mol (30%) off for Si, Ge and their compounds, and 44 (54%) too low for metals' oxides. It orders only 24 of 35 clear pairs of films rightly, and wrongly makes nitride faster than silica in dilute HF, and Ge slower than Si in H₂O₂."], "members": [{"member": "SiF₃–OSiH₃", "note": "Associative.", "ωB97M-V": 26.6, "PBE0-D3(BJ)": 28.4, "r²SCAN-D4": 25.5, "LC-ωPBE-D3(BJ)": 27.9, "CCSD(T)": 30.0, "ωB97M-V in C-PCM": 35.2}, {"member": "SiF₃–OSi(OH)₃", "note": "Associative.", "ωB97M-V": 25.5, "PBE0-D3(BJ)": 29.7, "r²SCAN-D4": 26.1, "LC-ωPBE-D3(BJ)": 28.0, "ωB97M-V in C-PCM": 35.9}], "agreement": {"margin": 4.0, "all methods": {"on_each_member's_sign": {"agree": 2, "disagree": 0}, "on_each_pair's_order": {"agree": 0, "disagree": 0, "too_close_to_tell": 1}}, "PBE0-D3(BJ) against ωB97M-V": {"on_each_member's_sign": {"agree": 2, "disagree": 0}, "on_each_pair's_order": {"agree": 0, "disagree": 0, "too_close_to_tell": 1}, "mean_difference": 3.0, "mean_absolute_difference_as_percent_of_the_mean_size": 11.5, "mean_absolute_difference_in_changes_between_members_as_percent_of_their_mean_size": null}, "r²SCAN-D4 against ωB97M-V": {"on_each_member's_sign": {"agree": 2, "disagree": 0}, "on_each_pair's_order": {"agree": 0, "disagree": 0, "too_close_to_tell": 1}, "mean_difference": -0.25, "mean_absolute_difference_as_percent_of_the_mean_size": 3.3, "mean_absolute_difference_in_changes_between_members_as_percent_of_their_mean_size": null}, "LC-ωPBE-D3(BJ) against ωB97M-V": {"on_each_member's_sign": {"agree": 2, "disagree": 0}, "on_each_pair's_order": {"agree": 0, "disagree": 0, "too_close_to_tell": 1}, "mean_difference": 1.9, "mean_absolute_difference_as_percent_of_the_mean_size": 7.3, "mean_absolute_difference_in_changes_between_members_as_percent_of_their_mean_size": null}, "ωB97M-V in C-PCM against ωB97M-V": {"on_each_member's_sign": {"agree": 2, "disagree": 0}, "on_each_pair's_order": {"agree": 0, "disagree": 0, "too_close_to_tell": 1}, "mean_difference": 9.5, "mean_absolute_difference_as_percent_of_the_mean_size": 36.5, "mean_absolute_difference_in_changes_between_members_as_percent_of_their_mean_size": null}}}, {"quantity": "the path's highest free energy above the separate reactants at 25 °C, in kJ/mol", "methods_and_checks": ["Each cluster is a free molecule, whose name gives the bond that breaks after a dash, or as atoms 1 and 2 of its SMILES, and one step's rate isn't a film's etch rate. The functionals' values are def2-TZVPD single points by PySCF 2.15.1, in SMD water unless another continuum is named, on B3LYP-D4's structures, which a learned potential proposed, and with B3LYP-D4's vibrations. Any CCSD(T) is Psi4 1.11's DLPNO, with MP2's correction to the basis limit and ωB97M-V's solvation. The separate reactants are the cluster alone, and the etchant with its waters, each at 1 mol/L but for water, which is pure. Every method's barrier is along the path whose top is the lowest found by ωB97M-V, though it may start from a minimum beside that path, and every method's highest free energy is on that same path, which needn't be the lowest by the other methods. These calculations missed their check against measurements. ωB97M-V's barriers are 13 kJ/mol (17%) off on average for molecules in water, and order 49 of 53 clearly different pairs rightly, but its differences are about as far off as the measured ones are large. Against films' etch rates it's 27 kJ/mol (30%) off for Si, Ge and their compounds, and 44 (54%) too low for metals' oxides. It orders only 24 of 35 clear pairs of films rightly, and wrongly makes nitride faster than silica in dilute HF, and Ge slower than Si in H₂O₂."], "members": [{"member": "SiF₃–OSiH₃", "ωB97M-V": 25.5, "PBE0-D3(BJ)": 28.4, "r²SCAN-D4": 21.2, "LC-ωPBE-D3(BJ)": 27.2, "CCSD(T)": 30.0, "ωB97M-V in C-PCM": 35.2}, {"member": "SiF₃–OSi(OH)₃", "ωB97M-V": 24.6, "PBE0-D3(BJ)": 23.4, "r²SCAN-D4": 13.4, "LC-ωPBE-D3(BJ)": 27.2, "ωB97M-V in C-PCM": 35.9}], "agreement": {"margin": 4.0, "all methods": {"on_each_member's_sign": {"agree": 2, "disagree": 0}, "on_each_pair's_order": {"agree": 0, "disagree": 0, "too_close_to_tell": 1}}, "PBE0-D3(BJ) against ωB97M-V": {"on_each_member's_sign": {"agree": 2, "disagree": 0}, "on_each_pair's_order": {"agree": 0, "disagree": 0, "too_close_to_tell": 1}, "mean_difference": 0.85, "mean_absolute_difference_as_percent_of_the_mean_size": 8.2, "mean_absolute_difference_in_changes_between_members_as_percent_of_their_mean_size": null}, "r²SCAN-D4 against ωB97M-V": {"on_each_member's_sign": {"agree": 2, "disagree": 0}, "on_each_pair's_order": {"agree": 0, "disagree": 0, "too_close_to_tell": 1}, "mean_difference": -7.75, "mean_absolute_difference_as_percent_of_the_mean_size": 30.9, "mean_absolute_difference_in_changes_between_members_as_percent_of_their_mean_size": null}, "LC-ωPBE-D3(BJ) against ωB97M-V": {"on_each_member's_sign": {"agree": 2, "disagree": 0}, "on_each_pair's_order": {"agree": 0, "disagree": 0, "too_close_to_tell": 1}, "mean_difference": 2.15, "mean_absolute_difference_as_percent_of_the_mean_size": 8.6, "mean_absolute_difference_in_changes_between_members_as_percent_of_their_mean_size": null}, "ωB97M-V in C-PCM against ωB97M-V": {"on_each_member's_sign": {"agree": 2, "disagree": 0}, "on_each_pair's_order": {"agree": 0, "disagree": 0, "too_close_to_tell": 1}, "mean_difference": 10.5, "mean_absolute_difference_as_percent_of_the_mean_size": 41.9, "mean_absolute_difference_in_changes_between_members_as_percent_of_their_mean_size": null}}}, {"quantity": "the free energy of the whole reaction with the neutral reagent, between separate molecules with no explicit water at 25 °C, in kJ/mol", "methods_and_checks": ["Each cluster is a free molecule, whose name gives the bond that breaks after a dash, or as atoms 1 and 2 of its SMILES, and one step's rate isn't a film's etch rate. The functionals' values are def2-TZVPD single points by PySCF 2.15.1, in SMD water unless another continuum is named, on B3LYP-D4's structures, which a learned potential proposed, and with B3LYP-D4's vibrations. Any CCSD(T) is Psi4 1.11's DLPNO, with MP2's correction to the basis limit and ωB97M-V's solvation. The separate reactants are the cluster alone, and the etchant with its waters, each at 1 mol/L but for water, which is pure.", "Against eight measured equilibria, ωB97M-V's net reactions are 28 kJ/mol (109%) too favourable for the four in which HF replaces a borate's OH, and 6 (47%) off on average for the rest.", "Against the NBS tables (Wagman et al., J. Phys. Chem. Ref. Data 11, Suppl. 2, 1982), ωB97M-V in SMD hydrates a lone HF 14 kJ/mol (43%) too weakly, and a water 4 kJ/mol (16%) too strongly, which by itself makes the side with HF too high."], "members": [{"member": "SiF₃–OSiH₃", "ωB97M-V": -10.3, "PBE0-D3(BJ)": -9.0, "r²SCAN-D4": -14.7, "LC-ωPBE-D3(BJ)": -5.9, "CCSD(T)": -10.4, "ωB97M-V in C-PCM": -7.1}, {"member": "SiF₃–OSi(OH)₃", "ωB97M-V": -12.5, "PBE0-D3(BJ)": -11.0, "r²SCAN-D4": -15.7, "LC-ωPBE-D3(BJ)": -8.5, "CCSD(T)": -12.9, "ωB97M-V in C-PCM": -8.7}], "agreement": {"margin": 4.0, "all methods": {"on_each_member's_sign": {"agree": 2, "disagree": 0}, "on_each_pair's_order": {"agree": 0, "disagree": 0, "too_close_to_tell": 1}}, "PBE0-D3(BJ) against ωB97M-V": {"on_each_member's_sign": {"agree": 2, "disagree": 0}, "on_each_pair's_order": {"agree": 0, "disagree": 0, "too_close_to_tell": 1}, "mean_difference": 1.4, "mean_absolute_difference_as_percent_of_the_mean_size": 12.3, "mean_absolute_difference_in_changes_between_members_as_percent_of_their_mean_size": null}, "r²SCAN-D4 against ωB97M-V": {"on_each_member's_sign": {"agree": 2, "disagree": 0}, "on_each_pair's_order": {"agree": 0, "disagree": 0, "too_close_to_tell": 1}, "mean_difference": -3.8, "mean_absolute_difference_as_percent_of_the_mean_size": 33.3, "mean_absolute_difference_in_changes_between_members_as_percent_of_their_mean_size": null}, "LC-ωPBE-D3(BJ) against ωB97M-V": {"on_each_member's_sign": {"agree": 2, "disagree": 0}, "on_each_pair's_order": {"agree": 0, "disagree": 0, "too_close_to_tell": 1}, "mean_difference": 4.2, "mean_absolute_difference_as_percent_of_the_mean_size": 36.8, "mean_absolute_difference_in_changes_between_members_as_percent_of_their_mean_size": null}, "CCSD(T) against ωB97M-V": {"on_each_member's_sign": {"agree": 2, "disagree": 0}, "on_each_pair's_order": {"agree": 0, "disagree": 0, "too_close_to_tell": 1}, "mean_difference": -0.25, "mean_absolute_difference_as_percent_of_the_mean_size": 2.2, "mean_absolute_difference_in_changes_between_members_as_percent_of_their_mean_size": null}, "ωB97M-V in C-PCM against ωB97M-V": {"on_each_member's_sign": {"agree": 2, "disagree": 0}, "on_each_pair's_order": {"agree": 0, "disagree": 0, "too_close_to_tell": 1}, "mean_difference": 3.5, "mean_absolute_difference_as_percent_of_the_mean_size": 30.7, "mean_absolute_difference_in_changes_between_members_as_percent_of_their_mean_size": null}}}]}